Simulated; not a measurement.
{"formula": "MgZn7O8", "space_group": "Cm", "property": "point defect", "of": {"defect": "Li on Zn's site", "site": ["Zn", "2a", 0.5832, 0, 0.6656]}, "method": {"name": "HSE06 supercell at one k-point, with the atoms held where r²SCAN left them after a search in PBEsol, and corrected for its size", "program": "VASP 6.6.1, with our DFT code for the band gap and the permittivities, and pydefect 0.10.1 for the correction", "known_error": "Only two deep acceptors' levels were checked, which were 0.06 and 0.13 eV deeper than measured; it binds localised holes less deeply than our study in r²SCAN, by up to 2 eV in the widest gaps."}, "notes": ["Charges from +1 to −1 were calculated, in a supercell of 64 atoms whose images lie 10.0 Å apart. There, at one mean-value k-point, away from Γ, VASP relaxed ten defect structures with PBEsol, and then, with r²SCAN, the best at each charge that the defect held. A relaxation stops, often at its first step in the second functional, once it is predicted to gain under 4 meV more in the first or 8 meV in the second, and that gain is counted. One that runs out of steps may have up to 50 meV left. The size correction (after Kumagai and Oba) uses a static permittivity of 8.2 to 9.1 by axis. Of three sites it is on the one that is lowest at a charge of −1, by 0.00 and 0.02 eV in PBEsol. Its other charges were started only there, and on another site its levels may differ. Of the five sites that Zn has, only three were calculated.", "Only the nearest neighbours are listed, so longer bonds may be left out.", "The remaining notes are on the crystal's structure and ground state.", "The gap of an oxide of Zn, Cd, In or tetravalent Sn in r²SCAN is often half the real one."], "caution": "Some of these results are doubtful; see the notes after them.", "structure": {"cell": {"a": 10.398, "b": 6.478, "c": 7.649, "beta": 132.82}, "sites": [["Mg", "2a", 0, 0, 0], ["Zn", "2a", 0.0854, 0, 0.6678], ["Zn", "2a", 0.5023, 0, 0.0019], ["Zn", "2a", 0.5832, 0, 0.6656], ["Zn", "4b", 0.2499, 0.2514, 0.4994], ["Zn", "4b", 0.3349, 0.2482, 0.167], ["O", "2a", 0.1894, 0, 0.9999], ["O", "2a", 0.2754, 0, 0.6672], ["O", "2a", 0.6926, 0, 0.0006], ["O", "2a", 0.775, 0, 0.6682], ["O", "4b", 0.0245, 0.2493, 0.166], ["O", "4b", 0.441, 0.2505, 0.5001]], "relaxed_in": "r²SCAN", "starting_structure": "an ordered model of a disordered alloy, made by putting other elements into a structure from the Materials Project or the Crystallography Open Database and relaxing it with the learned potential PET-OMat"}, "values": {"host_band_gap_eV": 2.82, "stable_charges": [0, -1], "further_charges_may_be_stable": true, "transition_levels": [{"charges": "0/-1", "above_valence_band_eV": null, "below_conduction_band_eV": null}]}, "ground_state": {"method": "r²SCAN", "program": "our DFT code", "energy_above_hull_meV_per_atom": 12, "magnetic_order": "none"}, "notes_on_the_results": {"notes": ["VASP then ran HSE06 on three of the defect's structures and on the perfect cell, with the atoms held. Those are the states that were stable in r²SCAN or might become so, and the hybrid hasn't tested any other charge. The valence-band top is the perfect cell's highest level, moved by r²SCAN's step from its k-point to the true top, and the gap of 2.8 eV is HSE06's by our DFT code.", "A carrier is widely spread in the hybrid. In so small a cell its exchange with itself and the size correction then make its level too deep, so that isn't settled. In our tests such acceptors came out 0.15 to 0.35 eV deeper than measured.", "As the Fermi level rises through the gap, the defect's charge goes from 0 to −1. (0/−1) isn't settled, and came out 0.31 eV above the valence-band top and 2.50 eV below the conduction-band bottom. No positive state was found to be stable in the gap (but no starting structure put a second hole into the first one's distortion).", "Counting from the valence-band top, the study from r²SCAN's energies, in the same gap, has (0/−1) at 0.57 eV. That study's energy at a charge of 0 isn't plain r²SCAN's, whose self-interaction tends to spread a carrier. The trapped hole's energy is taken from its orbital, as calculated in the same structure without that carrier.", "At a charge of −1, it has 4 O at 1.96 to 1.98 Å, where Zn had 4 O at 1.97 Å. At a charge of 0, with one unpaired electron and 52% of the atoms' spin on one O, it has 3 O at 1.90 Å, where Zn had 4 O at 1.97 Å.", "At a charge of +1, HSE06 leaves a force of 1.0 eV/Å, net of any in the perfect cell, on an atom of a localised state that misses being stable by 0.06 eV, so that state might gain up to some tenths of an eV by relaxing. At a charge of 0 a carrier has a wide orbital, which in so small a cell gains up to 0.17 eV too much by exchange with itself, so it may be bound that much less. With self-interaction taken out, the study in r²SCAN traps a hole 0.57 eV from the valence-band top, at a charge of 0. Methods can differ by half an eV or more on such a carrier, even on one structure.", "HSE06 often makes so wide a gap too narrow, by a few tenths of an eV or, in the widest, by over 2 eV, so levels may lie further from one edge or both than is given, and one just inside the true gap may be missed."]}, "run_times": {"this_property": ["Our DFT code, r²SCAN single point (16 atoms, 45 k-points): 9 s on 4 vCPUs (AMD EPYC 9R45).", "Our DFT code, HSE06 single point (16 atoms, 45 k-points): 49 s on 16 vCPUs (Intel Xeon 6975P-C).", "Our DFT code, r²SCAN single point with band energies (16 atoms, 100 k-points, bands at 4 k-points): 26 s on 4 vCPUs (Intel Xeon 6975P-C).", "Our DFT code, r²SCAN DFPT Γ-point phonons, permittivity and Born charges with their ground state (16 atoms, 96 k-points, 336-point k-mesh for the density and further k-points of its own for the field's response): 19 min on 4 vCPUs (Intel Xeon Platinum 8488C).", "pydefect, finite-size charge corrections, 17 runs: 2 to 3 s each on 4 vCPUs (AMD EPYC), summing to 42 s.", "Its runs, timed or not, include those on the perfect crystal, and the semilocal search for the defect's structures."]}}